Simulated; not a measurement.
{"formula": "C18H10F4N2O5Zn", "space_group": "P-1", "property": "relaxed structure and formation energy", "method": {"name": "r²SCAN+rVV10", "program": "dft", "known_error": "On molecular and organic crystals with hydrogen in our tests, none with a Hubbard U, it put 14 formation energies 0.1 eV per atom below their measured enthalpies, and made volumes 5% too small, on average. Its competing phases and elements may have used any of our builds. Put on one zero, their energies agreed within 0.13 meV per atom in nine of ten, but about one magnetic run in fifty ended in another state."}, "notes": ["The hull is built from a list of measured and predicted phases of these elements, in the same method. Most of those were relaxed by a learned potential and then loosely by DFT, which in a few left the potential's cell as it was.", "The formation energy leaves out zero-point energy, which matters with so much hydrogen.", "The cohesive energy is relative to free atoms, and not to free molecules.", "An organic compound can lie far above the hull and still keep, since its bonds change only over high barriers.", "The groups are judged by their atoms' distances, and leave out bonds to metals.", "A label such as N1 counts that element's sites, in the structure's order.", "The formation energy is relative to N₂ molecules, H₂ molecules, hcp Zn, graphite, O₂ molecules and F₂ molecules.", "Our list of phases has no other structure of this formula, so none was compared.", "In a crystal of molecules, the gap in r²SCAN+rVV10 was typically 35 to 45% narrower than by G₀W₀ in our tests."], "caution": "Some of these results are doubtful; see the notes after them.", "values": {"formation_energy_eV_per_atom": -0.486, "energy_above_hull_meV_per_atom": 294, "cohesive_energy_eV_per_atom": 5.27, "band_gap_eV": 3.05, "gap_is_direct": false, "least_direct_gap_eV": 3.06, "density_g_per_cm3": 1.96, "volume_Å3_per_atom": 10.09, "magnetic_order": "none", "covalent_groups_of_non_metals_per_formula_unit": {"C10H8N2": 1, "H2O": 1, "C8F4O4": 1}, "dimensions_of_bonding": 0, "is_polar": false, "nearest_neighbours_Å": {"H–O": 0.99, "H–C": 1.08, "C–O": 1.25, "C–F": 1.33, "N–C": 1.33, "C–C": 1.38, "Zn–O": 2.01}, "neighbours": {"N1 and N2": "2 C at 1.33 to 1.35 Å (120° apart) and 1 Zn at 2.05 to 2.12 Å", "H1, H3, H4, H5, H6, H8, H9 and H10": "1 C at 1.08 Å", "H2 and H7": "1 O at 0.99 to 1.00 Å, facing 1 O at 1.67 to 1.70 Å (O–H···O 163 to 171°)", "Zn": "3 O (1 at 2.01, 1 at 2.04 and 1 at 2.09 Å) and 2 N at 2.05 and 2.12 Å [ZnO₃N₂ trigonal bipyramid; 1 more O at 2.76 Å]", "C1, C2, C5, C11, C14 and C15": "1 H at 1.08 Å and 2 C at 1.38 to 1.39 Å (C–C–C 118 to 120°)", "C3 and C8": "1 H at 1.08 Å, 1 N at 1.33 to 1.34 Å and 1 C at 1.38 to 1.39 Å (N–C–C 122°)", "C4 and C6": "1 N at 1.34 to 1.35 Å and 2 C at 1.39 to 1.48 Å", "C7 and C9": "2 O at 1.25 to 1.27 Å (124 to 127° apart) and 1 C at 1.50 to 1.51 Å", "C10, C16, C17 and C18": "1 F at 1.33 to 1.34 Å and 2 C at 1.38 to 1.39 Å", "C12 and C13": "3 C at 1.38 to 1.51 Å", "O1 and O5": "1 C at 1.25 Å", "O2 and O4": "1 C at 1.26 to 1.27 Å and 1 Zn at 2.01 to 2.09 Å (C–O–Zn 109 to 122°)", "O3": "2 H at 0.99 and 1.00 Å (106° apart) and 1 Zn at 2.04 Å", "F1, F2, F3 and F4": "1 C at 1.33 to 1.34 Å"}, "lowest_mixture_of_other_formulas": [{"formula": "NH4HF2", "space_group": "Pmna", "share_of_atoms": 0.4, "formation_energy_eV_per_atom": -1.183, "structure_is_from": "the Materials Project"}, {"formula": "C", "share_of_atoms": 0.4}, {"formula": "ZnCO3", "space_group": "R-3c", "share_of_atoms": 0.125, "formation_energy_eV_per_atom": -1.623, "structure_is_from": "the Materials Project"}, {"formula": "CO2", "space_group": "Pa-3", "share_of_atoms": 0.075, "formation_energy_eV_per_atom": -1.384, "structure_is_from": "the Materials Project"}], "energy_above_that_mixture_meV_per_atom": 294}, "structure": {"cell": {"a": 8.344, "b": 10.401, "c": 10.397, "alpha": 77.42, "beta": 79.96, "gamma": 67.07}, "sites": [["N", "2i", 0.0147, 0.2393, 0.4581], ["N", "2i", 0.1764, 0.3873, 0.2848], ["H", "2i", -0.0162, 0.2125, 0.8351], ["H", "2i", 0.1577, 0.4523, 0.867], ["H", "2i", 0.1527, 0.9153, 0.2633], ["H", "2i", 0.1386, 0.8802, 0.5105], ["H", "2i", 0.1503, 0.3472, 0.6869], ["H", "2i", 0.2381, 0.4596, 0.0897], ["H", "2i", 0.2441, 0.5661, 0.8535], ["H", "2i", 0.3032, 0.4386, 0.5531], ["H", "2i", 0.4241, 0.576, 0.139], ["H", "2i", 0.4579, 0.5647, 0.3769], ["Zn", "2i", 0.0118, 0.2862, 0.256], ["C", "2i", -0.0034, 0.2161, 0.7291], ["C", "2i", 0.083, 0.852, 0.3249], ["C", "2i", 0.0733, 0.8353, 0.4615], ["C", "2i", 0.098, 0.301, 0.5096], ["C", "2i", 0.0894, 0.2923, 0.646], ["C", "2i", 0.1928, 0.3799, 0.4128], ["C", "2i", 0.2028, 0.1936, 0.0342], ["C", "2i", 0.2585, 0.4559, 0.1906], ["C", "2i", 0.2635, 0.7823, 0.8276], ["C", "2i", 0.2708, 0.9747, 0.9351], ["C", "2i", 0.294, 0.4429, 0.4495], ["C", "2i", 0.3041, 0.0956, 0.9369], ["C", "2i", 0.3292, 0.8979, 0.8315], ["C", "2i", 0.3625, 0.5203, 0.2193], ["C", "2i", 0.38, 0.5133, 0.3513], ["C", "2i", 0.416, 0.1308, 0.8319], ["C", "2i", 0.4361, 0.9409, 0.7282], ["C", "2i", 0.4841, 0.0541, 0.729], ["O", "2i", 0.132, 0.3223, -0.0092], ["O", "2i", 0.1709, 0.8081, 0.7343], ["O", "2i", 0.1853, 0.528, 0.8036], ["O", "2i", 0.1873, 0.1386, 0.1549], ["O", "2i", 0.3021, 0.6753, 0.9151], ["F", "2i", 0.164, 0.936, 0.0339], ["F", "2i", 0.4064, 0.9106, 0.3688], ["F", "2i", 0.4627, 0.2409, 0.8283], ["F", "2i", 0.498, 0.8722, 0.6252]], "relaxed_in": "r²SCAN+rVV10", "before_relaxation": {"source": "a measured one from the Crystallography Open Database", "space_group": "P-1", "cell": {"a": 8.787, "b": 10.34, "c": 10.42, "alpha": 78.64, "beta": 79.29, "gamma": 71.29}, "sites": [["N", "2i", 0.0153, 0.2517, 0.4376], ["N", "2i", 0.1725, 0.4062, 0.2675], ["H", "2i", 0.025, 0.1843, 0.7957], ["H", "2i", 0.122, 0.465, 0.87], ["H", "2i", 0.1236, 0.9139, 0.2976], ["H", "2i", 0.1271, 0.867, 0.5207], ["H", "2i", 0.162, 0.3289, 0.6606], ["H", "2i", 0.2335, 0.4923, 0.09], ["H", "2i", 0.237, 0.54, 0.839], ["H", "2i", 0.2937, 0.4543, 0.5213], ["H", "2i", 0.3937, 0.6038, 0.1412], ["H", "2i", 0.427, 0.5844, 0.3603], ["Zn", "2i", 0.0176, 0.3009, 0.2326], ["C", "2i", 0.0217, 0.2018, 0.7051], ["C", "2i", 0.0662, 0.8567, 0.35], ["C", "2i", 0.0668, 0.8286, 0.4832], ["C", "2i", 0.1022, 0.3079, 0.4901], ["C", "2i", 0.1047, 0.2865, 0.6245], ["C", "2i", 0.1888, 0.3956, 0.395], ["C", "2i", 0.2041, 0.1799, 0.0438], ["C", "2i", 0.2473, 0.4838, 0.178], ["C", "2i", 0.2643, 0.7696, 0.8275], ["C", "2i", 0.265, 0.9665, 0.936], ["C", "2i", 0.2832, 0.462, 0.4328], ["C", "2i", 0.2975, 0.0878, 0.9409], ["C", "2i", 0.3243, 0.8898, 0.8357], ["C", "2i", 0.3426, 0.5512, 0.2073], ["C", "2i", 0.3617, 0.5399, 0.337], ["C", "2i", 0.4073, 0.1254, 0.8392], ["C", "2i", 0.4335, 0.9356, 0.7368], ["C", "2i", 0.4749, 0.0491, 0.7392], ["O", "2i", 0.1245, 0.3005, 0.0045], ["O", "2i", 0.1447, 0.8034, 0.7683], ["O", "2i", 0.1656, 0.5156, 0.8057], ["O", "2i", 0.2045, 0.1295, 0.1628], ["O", "2i", 0.3326, 0.6539, 0.8819], ["F", "2i", 0.1579, 0.9256, 0.0329], ["F", "2i", 0.4182, 0.9087, 0.3578], ["F", "2i", 0.4474, 0.2401, 0.8385], ["F", "2i", 0.4997, 0.8627, 0.6345]]}}, "measured": ["Measured at an unlisted temperature: a = 8.787 Å, b = 10.340 Å, c = 10.420 Å, α = 78.64°, β = 79.29° and γ = 71.29° (Hulvey et al., Crystal Growth & Design, 2009; COD 4509667). The relaxed volume is 7.4% smaller. In the measured cell, the relaxed fractional coordinates put the farthest atom 0.56 Å from its measured place. One Zn atom's 4 nearest O in the measured crystal lie at a mean of 2.16 Å, and in the relaxed one the same atoms lie at a mean of 2.23 Å. One C atom's 2 nearest C in the measured crystal lie at a mean of 1.35 Å, and in the relaxed one the same atoms lie at a mean of 1.38 Å. Either the calculation or the measurement may be at fault, since published coordinates are often much less sure than the cell."], "notes_on_the_results": {"notes": ["DFT reaches this structure both by itself and after a learned potential has taken the relaxation's first steps. No distortion of lower symmetry was looked for, except any that an order of spins or orbitals brings, so the crystal may be unstable against one.", "The crystal's relaxation moved far from the starting structure.", "Its volume ends 7% smaller than in the measured structure from which it began. The calculation leaves out thermal and zero-point expansion.", "The strongest bonds, judged by their lengths, form separate Zn₂C₃₆O₁₀N₄H₂₀F₈ groups, and the shortest contact between those is H–O at 1.70 Å. Between atoms other than H it is O–O at 2.68 Å.", "No moments survive from a start with parallel spins.", "The band gap is indirect, from the zone-boundary point k = (0, 0.5, 0) to the zone-boundary point k = (0, 0, 0.5). The least direct gap lies at the zone-boundary point k = (0, 0.5, 0). Here k is in the reciprocal axes of the conventional cell."]}, "run_times": {"relaxation_and_ground_state": ["The learned potential PET-MAD, first guess at the structure, which DFT may not use (80 atoms): 44 s on 4 vCPUs (AMD EPYC).", "r²SCAN+rVV10 single point, 2 runs (80 atoms, 12 k-points, spin-polarised): 19 s each on 16 vCPUs (AMD EPYC).", "r²SCAN+rVV10 relaxation, 5 runs (80 atoms): from 16 s (12 k-points, 2 steps) to 1.7 min (12 k-points, 17 steps) on 16 vCPUs (Intel Xeon), summing to 4.2 min.", "r²SCAN+rVV10 single point with band energies, 2 runs (80 atoms, 12 k-points): 59 s (bands at 38 k-points) and 61 s (bands at 68 k-points) on 16 vCPUs (Intel Xeon).", "Together these used 1.9 vCPU-hours."]}}